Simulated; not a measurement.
{"formula": "ErAsTe", "space_group": "Pnma", "property": "effective masses", "method": {"name": "r²SCAN without spin–orbit coupling or phonons, as the bare bands' conductivity masses, averaged over each edge's carriers at 300 K", "program": "Our DFT code and BoltzTraP2 26.3.1", "known_error": "We have no test with 4f electrons in the core, and in our tests against HSE06 with spin–orbit coupling, r²SCAN's mean masses were 8% off for the electrons of 12 semiconductors and 13% off for the holes of nine, which were mostly too light."}, "notes": ["A carrier's mass is the harmonic mean over directions.", "The distance to the next band is the least at one k-point, among the states within 0.1 eV of the edge.", "Spin–orbit coupling on its heavy atoms can change the masses markedly.", "Real 4f levels, which are left out, can lie within the gap, and then take the place of a band edge.", "Coordinates of k are in the reciprocal axes of the conventional cell.", "The remaining notes are on the crystal's structure and ground state.", "Er is calculated as trivalent, with its 4f electrons held in the core, so their moment and levels are left out. Its PAW file is pslibrary's, regenerated with an added f projector that was set by agreement with VASP.", "The ground state's values with spin–orbit coupling are our DFT code's without it, plus the changes that VASP finds in r²SCAN, since our DFT code can't add it with our PAW files that hold 4f electrons in the core."], "caution": "The crystal's structure or ground state is in some doubt; see the notes after the results.", "values": {"electron_mass_mₑ": 0.2, "electron_masses_by_direction_mₑ": {"along b": 0.18, "along c": 0.19, "along a": 0.24}, "electron_density_of_states_mass_mₑ": 0.32, "effective_density_of_conduction_states_at_300_K_per_cm3": 4.5e+18, "conduction_bottom_at": "zone-boundary point k = (0.5, 0, 0.5)", "distance_to_the_next_conduction_band_eV": 0.0, "hole_mass_mₑ": 0.37, "hole_masses_by_direction_mₑ": {"along a": 0.22, "along b": 0.37, "along c": 0.99}, "hole_density_of_states_mass_mₑ": 1.3, "effective_density_of_valence_states_at_300_K_per_cm3": 3.8e+19, "valence_top_at": "near k = (0.3, 0, 0)", "distance_to_the_next_valence_band_eV": 0.0}, "structure": {"cell": {"a": 7.479, "b": 4.028, "c": 9.842}, "sites": [["Er", "4c", 0.2325, 0.25, 0.1583], ["As", "4c", 0.0969, 0.25, 0.4604], ["Te", "4c", 0.0835, 0.25, 0.851]], "relaxed_in": "r²SCAN", "starting_structure": "a measured one from the Crystallography Open Database"}, "ground_state": {"method": "r²SCAN", "program": "our DFT code", "energy_above_hull_meV_per_atom": 0, "magnetic_order_without_4f_moments": "none"}, "notes_on_the_results": {"notes": ["Two bands meet at the conduction bottom.", "The remaining notes are on the crystal's structure and ground state.", "Learned potentials relaxed some other structures of this formula and put them higher, and DFT didn't calculate them, so one may still be lower.", "The ground state's band edges weren't searched for again with spin–orbit coupling, so its gap with that may be too wide.", "Without spin–orbit coupling, a narrow gap in r²SCAN of a compound of Sb, Te, Hg or Tl can be too wide as well as too narrow."]}, "run_times": {"this_property": ["Our DFT code, r²SCAN single point with band energies, 2 runs (12 atoms, 90 k-points): 17 s (bands at 1 k-point) and 19 s (bands at 40 k-points) on 4 vCPUs (AMD EPYC).", "Our DFT code, r²SCAN single point with band energies, 5 runs (12 atoms, 90 k-points): from 10 s (bands at 254 k-points) to 19 s (bands at 144 k-points) on 16 vCPUs (AMD EPYC), summing to 77 s.", "BoltzTraP2, band interpolation and Boltzmann transport (12 atoms, 4 bands, 651 irreducible k-points): 16 s on 4 vCPUs (AMD EPYC).", "Together these used 24 vCPU-minutes."]}}